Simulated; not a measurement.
{"step": "Rh(C2H4)(Cp)* → Rh(C2H4)* + (Cp)*", "abbreviations": {"Cp": "cyclopentadienyl, C5H5"}, "face": "MnP-type RhSi(011)", "about": "Part of a network of reactions for the thermal atomic layer deposition of RhSi on itself. The slab was cut from the crystal at rev-vdW-DF2's lattice (a = 5.570, b = 3.107, c = 6.393 Å), and is 7.0 Å thick, with its lowest 50% of atoms held and Si outermost. In rev-vdW-DF2 it had the lowest surface energy of 38 endings of 9 low-index faces that aren't polar, each in its smallest cell, at chemical potentials midway between those of the film's equilibria with its two neighbouring solids. In rev-vdW-DF2's tests of this slab with Cl, CO and an adatom, a finer k-mesh than the energies' moved an energy of adsorption by up to 0.02 eV (1.2%), and more held layers by 0.05 eV (3.8%), where the percentages are of those energies' mean size. The film is taken to be this form of the crystal, though it may grow in another, or be amorphous.", "method": "Plane-wave PAW DFT in our DFT code. rev-vdW-DF2 made the structures and vibrations, from starts that learned potentials proposed, and r²SCAN+rVV10, optB88-vdW and RPBE are single points on those structures. optB88-vdW is close kin to rev-vdW-DF2, so their agreement shows little, and RPBE has no dispersion, so it binds large fragments too weakly. A star marks what is adsorbed. Each fragment is alone in its cell on a clean face, where a film that grows is crowded and rough. Energies are electronic, with no zero-point energy unless they say so. The slab is Rh48Si48, with its lowest 48 atoms held, in a cell of 1.58 nm² by 25 Å, with a dipole correction. Its k-mesh is 2×2 shifted for structures and 2×2 shifted for energies, which are extrapolated from a Gaussian smearing of 0.2 eV. Each energy had a search for lower electronic states. rev-vdW-DF2's also tested for a magnet, and the other methods have spin only where it found one. Wavenumbers are with the slab held still, so by the reduced mass the stretch of a bond to one of its atoms is too low, by up to about half where that atom is much the lighter. Reactants and products are each at their lowest found, and apart, from runs that aren't among those timed here. Atoms count as bonded within 1.22 times the sum of their covalent radii plus 0.1 Å, and hollows of different stacking aren't told apart.", "search": "The learned potential PET-MAD began 32 scans, and refined the lowest, which it also tried at 24 other places. Another learned potential climbed from 32 copies of the lowest tops. A second search began from a low pose of Rh(C2H4)(Cp)* that DFT had relaxed. DFT tried 5 of the lowest paths, and a lower one may exist. Moves between sites and conformers are taken to be faster than the step. One calculator jumped between all these structures, which is the likely cause of any warning on its trajectory's energy.", "known_errors": ["Against 15 barriers of small molecules on Ru, Rh, Ir and NiAl, derived from measurements (three are those of functionals that match molecular beams, one of them RPBE), the mean absolute error was 0.41 eV (46% of the mean size) in rev-vdW-DF2, 0.50 (55%) in r²SCAN+rVV10, 0.35 (39%) in optB88-vdW and 0.16 (18%) in RPBE. On average rev-vdW-DF2 put the 7 from the gas 0.56 eV (77%) too low, the 5 splittings on the surface 0.29 eV (31%) too low and the 3 recombinations 0.28 eV (22%) too high. In rev-vdW-DF2, 29 differences between them of over 0.2 eV (0.87 on average) were 58% off, and 86% had the right sign. So rev-vdW-DF2 missed our pass mark (0.2 eV and 25%, with differences under 50% off and 85% right in sign). RPBE met it. Trends between faces are barely tested. No measured case had a halogen, a precursor or a large ligand, or was on Mo or a silicide.", "In all 26 whole reactions that were checked against tabulated enthalpies (of metal halides, carbonyls and RuO₄), all four methods put the way from the gaseous precursor to the film too far uphill, by a mean 1.6 to 1.9 eV a molecule (47% to 57% of the mean size). Their spread doesn't show this error, and how it's shared among the steps is unknown.", "A random 162 steps were searched again on PET-MAD alone, about three times as hard and from another seed. In rev-vdW-DF2 its top was over 0.1 eV lower (about 14% of a typical barrier) in 24, and that much higher in 11. Only 10 of the lower ones were converged saddles that lead to the products, and those were at most 0.5 eV lower.", "As a test of the program alone, VASP made r²SCAN+rVV10 single points on the same structures for 1099 steps of smaller fragments without spin. Its barriers differed from our DFT code's by a mean 0.004 eV (0.6% of their mean size), and by at most 0.03."], "outcome": "The top is a saddle that was converged on DFT's forces, with a negative curvature along its mode. DFT relaxations from its two sides gave the structures before and after it. Those could stop at 0.05 eV/Å, so either may be a shelf and no true minimum. It's the highest point of a path of several stages, not all of which DFT followed.", "top_above_the_reactants_eV": {"rev-vdW-DF2": 0.55, "r²SCAN+rVV10": 0.64, "optB88-vdW": 0.47, "RPBE": 0.64, "range": "0.17 eV, 30% of their mean size (0.17 eV without RPBE)"}, "reaction_energy_eV": {"rev-vdW-DF2": 0.01, "r²SCAN+rVV10": 0.1, "optB88-vdW": -0.03, "RPBE": -0.02, "range": "0.13 eV, of values near zero (0.13 eV without RPBE)", "signs": "too near zero to tell"}, "rates": {"about": "By transition-state theory, at kT/h over the highest in free energy of the top and the two sides, with no tunnelling, diffusion or count of equivalent paths. Where two fragments meet, a constant is per site, and is to be multiplied by both coverages. The adsorbate's atoms vibrate harmonically on a rigid slab, with imaginary modes and those under 50 cm⁻¹ raised to that, which understates the entropy of what is loosely bound.", "°C": [200, 300, 400], "forward": {"rev-vdW-DF2_zero_point_change_to_the_top_eV": -0.05, "rev-vdW-DF2_prefactor_over_the_top_at_300_°C_per_s": "2.3e+12", "log10_rate_constant_per_s": {"rev-vdW-DF2": [7.0, 7.9, 8.6], "r²SCAN+rVV10": [6.0, 7.2, 8.0], "optB88-vdW": [7.8, 8.7, 9.2], "RPBE": [6.1, 7.2, 8.0], "range": [1.8, 1.5, 1.2], "range_without_RPBE": [1.8, 1.5, 1.2]}}, "backward": {"rev-vdW-DF2_zero_point_change_to_the_top_eV": -0.01, "rev-vdW-DF2_prefactor_over_the_top_at_300_°C_per_s": "1.2e+12", "log10_rate_constant_per_s": {"rev-vdW-DF2": [6.4, 7.4, 8.1], "r²SCAN+rVV10": [6.4, 7.4, 8.1], "optB88-vdW": [6.8, 7.7, 8.3], "RPBE": [5.2, 6.4, 7.2], "range": [1.6, 1.3, 1.1], "range_without_RPBE": [0.4, 0.3, 0.2]}}}, "in_rev-vdW-DF2": {"apart": {"Rh(C2H4)(Cp)*": "Rh to 2 Rh and 2 Si", "Rh(C2H4)*": "Rh to 4 Rh and 2 Si", "(Cp)*": "C to 1 Si"}, "along_the_path": {"before": {"eV_against_the_top_on_the_structures_mesh": -0.02, "parting_Rh1–C16_Å": 2.18, "bonded": "Rh to 2 Rh and 2 Si; C to 1 Si"}, "top": {"eV_against_the_top_on_the_structures_mesh": 0.0, "parting_Rh1–C16_Å": 2.27, "bonded": "Rh to 3 Rh and 2 Si; C to 1 Si"}, "after": {"eV_against_the_top_on_the_structures_mesh": -0.31, "parting_Rh1–C16_Å": 3.63, "bonded": "Rh to 4 Rh and 2 Si; C to 1 Si"}}, "at_the_top": {"bonds_to_the_slab_Å": {"Rh1–Si(s)": [2.23, 2.67], "Rh1–Rh(s)": [2.85, 2.96, 3.0], "C10–Si(s)": [1.96]}, "own_bonds_Å": {"Rh1–C2": 2.25, "Rh1–C5": 2.24, "C2–C5": 1.39, "C8–C10": 1.51, "C10–C12": 1.49, "C12–C14": 1.36, "Rh1–C16": 2.27, "C8–C16": 1.41, "C14–C16": 1.47}, "bader_charge_e": -0.81, "bader_charges_e": {"Rh1": -0.2, "C2": -0.08, "C5": -0.11, "C8": -0.07, "C10": -0.55, "C12": -0.04, "C14": -0.04, "C16": -0.08}, "work_function_eV": {"clean": 4.84, "with_it": 4.31}, "d_band_centre_of_the_bonded_atoms_when_clean_eV": -2.07, "largest_move_of_a_slab_atom_Å": 0.24, "wavenumbers_cm-1": "59i 49 73 80 125 135 152 169 193 197 246 291 306 383 554 573 629 727 755 777 790 801 865 890 897 903 918 928 932 974 1005 1047 1096 1173 1179 1236 1252 1342 1380 1415 1505 1521 2917 3007 3025 3082 3102 3105 3121 3122 3124", "structure_Å": "Rh1 0.00 0.00 1.23; C2 -0.76 -1.58 2.64; H3 -1.02 -2.47 2.06; H4 -0.02 -1.73 3.42; C5 -1.64 -0.50 2.67; H6 -1.59 0.26 3.45; H7 -2.58 -0.54 2.11; C8 1.77 1.57 2.28; H9 1.28 2.53 2.14; C10 3.26 1.40 2.09; H11 3.79 2.26 2.53; C12 3.54 0.10 2.76; H13 4.53 -0.36 2.78; C14 2.40 -0.42 3.28; H15 2.32 -1.37 3.81; C16 1.28 0.50 3.04; H17 0.44 0.60 3.73; Si(s) -0.45 -0.03 -1.40; Rh(s) 1.60 1.07 -0.88; Rh(s) -1.05 2.16 -0.50; Rh(s) -0.68 -2.30 -0.56; Si(s) 1.48 -1.26 0.14; Si(s) 3.76 1.44 0.20"}}, "run_times": ["a search for a fragment's poses with the learned potential PET-MAD (113 atoms): 953 s on 16 vCPUs (AMD EPYC).", "a search for a step's saddles with the learned potential PET-MAD, 2 runs (113 atoms): 2,782 to 6,201 s each on 16 vCPUs (AMD EPYC).", "rev-vdW-DF2 search for a saddle and its ends in our DFT code, with the learned potential PET-MAD choosing the steps, 2 runs (113 atoms): 1,529 to 8,616 s each on 16 vCPUs (AMD EPYC, Intel Xeon).", "rev-vdW-DF2 relaxation of a slab in our DFT code (96 atoms): 34 s on 16 vCPUs (AMD EPYC).", "rev-vdW-DF2 single point on a slab in our DFT code, with a search for lower electronic states, 3 runs (96 to 113 atoms): 30 to 392 s each on 16 vCPUs (AMD EPYC, Intel Xeon).", "r²SCAN+rVV10 single point on a slab in our DFT code, with a search for lower electronic states, 2 runs (96 to 113 atoms): 138 to 282 s each on 16 vCPUs (AMD EPYC, Intel Xeon).", "optB88-vdW single point on a slab in our DFT code, with a search for lower electronic states, 2 runs (96 to 113 atoms): 26 to 45 s each on 16 vCPUs (AMD EPYC).", "RPBE single point on a slab in our DFT code, with a search for lower electronic states, 2 runs (96 to 113 atoms): 19 to 71 s each on 16 vCPUs (AMD EPYC, Intel Xeon).", "searches for saddles and their ends with a learned potential, and not DFT (113 atoms): 14 s on one shared H100.", "rev-vdW-DF2 force constants of an adsorbate by finite differences in our DFT code, 3 runs (113 atoms): 719 to 964 s each on 16 vCPUs (AMD EPYC)."]}